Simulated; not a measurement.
{"formula": "LiPtTeO6", "space_group": "P-31c", "property": "magnetic ordering temperature, exchange couplings and magnons", "method": {"name": "r²SCAN linear response, with a classical Monte Carlo", "program": "The DFT code and UppASD 6.0.2"}, "notes": ["These values belong to the calculated collinear order, which may well not be the real one, and another order would have others.", "The spins are turned slightly, with all the electrons free to relax, and the energy is mapped on E = −Σ J e·e over pairs of unit vectors, so a positive J favours parallel spins.", "The Curie–Weiss temperature is much rougher than an ordering temperature, and can have the wrong sign where couplings compete.", "A coupling's neighbours are the number of such pairs that an atom of its first site has, on average.", "The values leave out spin–orbit coupling.", "The remaining notes are on the crystal's structure and ground state.", "Without a U, r²SCAN can turn an insulating oxide or halide with moments into a metal.", "r²SCAN can give a metal moments that are too large, or that the real one lacks, and can choose the wrong order."], "caution": "Some of these results are doubtful; see the notes after them.", "values": {"curie_temperature_K": 147, "mean_field_temperature_K": 205, "curie_weiss_temperature_K": 205, "model_keeps_the_order": true, "magnon_bandwidth_meV": 158, "spin_wave_stiffness_meV_Å2": 317, "exchange_stiffness_pJ_per_m": 1.2, "mean_spins_with_what_they_induce_μB": {"Pt": 1.0}, "chief_couplings": [{"pair": "Pt–Pt", "distance_Å": 5.15, "neighbours": 6, "J_meV": 6.89}, {"pair": "Pt–Pt", "distance_Å": 5.42, "neighbours": 6, "J_meV": 3.14}, {"pair": "Pt–Pt", "distance_Å": 8.92, "neighbours": 6, "J_meV": -0.64}]}, "structure": {"cell": {"a": 5.152, "c": 9.054}, "sites": [["Li", "2b", 0, 0, 0], ["Pt", "2c", "1/3", "2/3", 0.25], ["Te", "2d", "2/3", "1/3", 0.25], ["O", "12i", 0.0049, 0.3579, 0.6346]], "relaxed_in": "r²SCAN", "starting_structure": "a calculated one from the Alexandria database"}, "ground_state": {"method": "r²SCAN", "program": "dft", "energy_above_hull_meV_per_atom": 71, "magnetic_order": "ferromagnetic"}, "notes_on_the_results": {"notes": ["No d or f shell in it has a moment of over 0.25 μB, so the model takes the atoms with the largest moments for its spins. Such moments needn't act as rigid spins, so its temperatures may be far off.", "An oxide or a halide without a gap is often a false metal, whose couplings can be far from the real crystal's.", "In this calculation it is a metal. The moment on O (0.11 μB) counts as induced, and not as a spin. Induced moments are by Hirshfeld's partitioning.", "All of one atom's couplings add up to: Pt +52.9 meV. The model fades them out between 12 and 24 Å, and each sum is of the faded ones, though the chief couplings are given whole.", "In the model this order is stable against every small turn, so no spiral, canting or other order lies lower.", "Moments this small change their size as they turn, which the model leaves out, so the temperatures may be wrong by a factor of two or more.", "The magnons are from linear spin-wave theory without anisotropy. Their stiffness is the geometric mean of three principal values that run from 240 to 360 meV Å². The higher magnons would be broadened by the electrons' spin flips. The model holds these small moments at a fixed size, so its magnons may be far off.", "The response is on a k-mesh of 500 points, with a smearing of 0.1 eV.", "A metal's distant couplings converge slowly. In our test on 142 metals of up to 16 atoms, by the force theorem, a k-mesh 1.5 times as fine, with the couplings faded out by 36 Å, changed the mean-field temperature by a median 1%. It changed those stiffnesses and magnon speeds that we would give as values by a median 3%, and one in ten by over 14%, and it reversed the order's stability against small turns in 9 of the metals.", "The remaining notes are on the crystal's structure and ground state.", "Spin–orbit coupling takes the ground state's density of states at the Fermi level from 0.40 to 0.54 per eV per atom."]}, "run_times": {"this_property": ["r²SCAN single point (18 atoms, 75 k-points, spin-polarised, light settings): 9 s on 16 vCPUs (Intel Xeon).", "r²SCAN single point with exchange couplings (18 atoms, 500 k-points, spin-polarised): 12 min on 16 vCPUs (Intel Xeon).", "UppASD, classical Heisenberg Monte Carlo temperature scan with the model's ground state and spin waves (2 spins and 562 couplings per cell, supercells of some thousands of spins): 3.8 min on 2 vCPUs (AMD EPYC).", "Together these used 3.5 vCPU-hours."]}}